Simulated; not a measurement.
{"formula": "Cu2MgSiTe4", "space_group": "I-42m", "property": "large polarons", "method": {"name": "r²SCAN+rVV10, by Fröhlich's model and Feynman's solution of it, from the band masses, the Born charges and the vibrations at Γ, with the response to a field in r²SCAN", "program": "dft", "known_error": "In our tests on six simple semiconductors and halides, the electrons' coupling lay within 20% of the value that follows from measurements in five (listed by Devreese, arXiv:cond-mat/0004497) and was half of it in CuCl (whose measured phonon we took from memory), and holes, edges of d or f bands and compounds of Pb, Bi or Po weren't tested."}, "notes": ["Spin–orbit coupling is left out. Where an edge is made of the levels of Te, other than s levels, it can change that carrier's mass severalfold, and the other values change with the mass.", "Masses are in electron masses, at the polar phonons' energy from each band edge, and α is the Fröhlich coupling. The model leaves out short-range forces, which can trap a carrier whatever its α.", "Here k is in the reciprocal vectors of the cell that is given.", "The remaining notes are on the crystal's structure and ground state.", "r²SCAN+rVV10 puts Cu's and Ag's filled d levels too high, so such a compound's gap is typically 0.6 to 1.1 eV too narrow, and can close.", "With spin–orbit coupling a gap in r²SCAN+rVV10 is usually too narrow, so it needn't be nearer the real one than the gap without."], "caution": "Some of these results are doubtful; see the notes after them.", "values": {"electron_frohlich_coupling": 0.181, "electron_polaron_binding_meV": 5.9, "electron_polaron_mass_m_e": 0.38, "hole_frohlich_coupling": 0.231, "hole_polaron_binding_meV": 7.5, "hole_polaron_mass_m_e": 0.57, "mean_longitudinal_polar_phonon_meV": 33}, "structure": {"cell": {"a": 6.11, "c": 11.741}, "sites": [["Cu", "4d", 0, 0.5, 0.25], ["Mg", "2a", 0, 0, 0], ["Si", "2b", 0, 0, 0.5], ["Te", "8i", 0.232, 0.232, 0.3667]], "relaxed_in": "r²SCAN+rVV10", "starting_structure": "a calculated one, made by putting other elements into a structure from the Materials Project or the Crystallography Open Database and relaxing it with the learned potential PET-OMat"}, "ground_state": {"method": "r²SCAN+rVV10", "program": "dft", "energy_above_hull_meV_per_atom": 25, "magnetic_order": "none"}, "notes_on_the_results": {"notes": ["ε∞ is 9.25 and ε₀ is 10.7, and 1/ε∞ − 1/ε₀, as a mean over directions, is 0.0148. The longitudinal polar modes that screen most lie between 22 and 45 meV.", "Electrons, at the zone-boundary point k = (0.5, 0.5, 0): the conductivity mass is 0.36, and α uses ⟨√m⟩² = 0.36. Summed over the polar modes, α is 0.18, and with a mean phonon of 33 meV the length √(ħ/2mω) is 18.1 Å. The polaron is bound by 5.9 meV, and its mass is 0.38. Another valley at Γ, 0.09 eV further from the gap, is left out.", "Holes, at Γ: the conductivity mass is 0.55, and α uses ⟨√m⟩² = 0.57, over 3 bands. Summed over the polar modes, α is 0.23, and with a mean phonon of 33 meV the length √(ħ/2mω) is 14.4 Å. The polaron is bound by 7.5 meV, and its mass is 0.57. By direction and band, the masses run from about 0.12 to 2.7 or more, so one mass stands for them only roughly.", "Each band within 0.12 eV of an edge is calculated out to 0.4 Å⁻¹ from it, and interpolated smoothly between the calculated directions. The conductivity mass is from the carriers' mean squared speed in those bands, by Boltzmann's weights. Their kT is set to two fifths of the phonons' energy, so that a parabolic band's current would be carried at that energy.", "For the coupling and the range of masses, a band is taken as a parabola in each direction, which understates α and the polaron's mass where it flattens further out. Where it doesn't reach the phonons' energy, the parabola is fitted where it comes nearest to that, and is rough. In the coupling, a split-off band counts by its Boltzmann factor at 300 K, or is left out if it's over 0.04 eV away and flat in some direction. A polaron's mass is the conductivity mass times the factor that Feynman's whole solution gives for the ellipsoid that best fits its band.", "With so narrow a calculated gap, ε∞ and a light band's mass can be far off, and the polarons' values with them."]}, "run_times": {"this_property": ["r²SCAN+rVV10 finite-difference Γ-point phonons with their ground state (8 atoms, 5×5×5 k-mesh): 6 s on one H100 GPU.", "r²SCAN DFPT permittivity and Born charges with their ground state (8 atoms, 5×5×5 k-mesh, further k-points of its own for the field's response): 84 s on 4 vCPUs (AMD EPYC).", "r²SCAN+rVV10 single point with band energies, 4 runs (8 atoms, 75 k-points): from 8 s (bands at 3 k-points) to 19 s (bands at 49 k-points) on 4 vCPUs (AMD EPYC), summing to 48 s.", "Together these used 8.8 vCPU-minutes and 6 s of an H100."]}}